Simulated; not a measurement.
{"material": "PtGe₂ on Ga₂AsP(001)", "family": "semiconductors under one contact", "design": {"semiconductor": "Ga2AsP", "face": "(001)", "contact": "PtGe2"}, "name": "PtGe₂ on Ga₂AsP(001)", "semiconductor": "Ga2AsP", "semiconductor_face": "(001)", "contact": "PtGe2", "contact_structure": "CaCl₂ type", "contact_space_group": "Pnnm", "spin": "none, so any magnetic order is left out", "terminating_element": null, "segregated_element": null, "method": "Periodic cells of alternating semiconductor and contact, each with two interfaces and its own orientation of the contact, which takes the strain. The learned potential PET-MAD chose each cell's endings and arrangement. Our DFT code then relaxed all but the semiconductor's middle in r²SCAN (PAW, 480 eV). A barrier joins r²SCAN's Fermi level to the bulk's HSE06 band edges through the electrostatic potential in that middle, with spin–orbit coupling in the valence edge. It and the interface energy are means of the cell's two interfaces. The interface energy is against the bulk semiconductor and the strained contact, whose strain energy is the learned potential's, at the chemical potentials given, which are in the middle of any range that is left free, and against the pure element for any added atoms. That with no reservoir has each cell at the potentials that favour it least, of those that the two crystals allow with the difference between the two mixed elements held as given. A relaxation has settled once its forces are under 0.12 eV/Å and the next step promises under 0.03 eV, or once they are under 0.35 eV/Å and two steps have gained under 0.03 eV.", "check_against_measurements": {"summary": "The calculated electron barriers were compared with 84 published values, for cleanly laid metals and a few silicides on 16 semiconductors, and their difference between two semiconductors under one contact was 0.42 eV off (root mean square), or 0.38 eV without two partly finished cases. Diamond, SiC, GaN and ZnO were then set aside, as their barriers had been 0.6 to 1.2 eV off in separate checks of changing the contact, and on the other eleven it was 0.30 eV off, against 0.58 eV for predicting none, with barriers that were 0.16 eV too low on average, and nearly 0.4 eV on ZnS, ZnTe and CdTe. The difference between two contacts on one III–V crystal was worse than predicting none, and so was that between two nitrides or other such compounds on Si or Ge. On Ge, counting a later comparison, six of the seven contacts that were calculated under 0.35 eV measure 0.49 to 0.60. The ordered alloys, InAs, GaSb, AlSb, AlP, BP, BAs, BeTe, CdSe, the polar faces of CdS, compound contacts on any of these but Si and Ge, hole barriers, interface energies and the effect of changing the face are unchecked.", "properties": {"electron barrier": {"bar": "missed, with an error in a change of 0.42 eV, against a bar of 0.40 and 1.50 for predicting no change, once two partly finished cases are counted", "least_change_taken_as_resolved": "0.45 eV"}}, "failed": {"a barrier's change between two contacts on one III–V crystal": "an error in a change of 0.22 eV, against a bar of 0.40 and 0.17 for predicting no change", "a barrier's change between two nitrides or other such compounds on Si or Ge": "an error in a change of 0.36 eV, against a bar of 0.40 and 0.26 for predicting no change"}}, "notes": ["arsenic's chemical potential is against its layers as r²SCAN relaxed them, which lie much further apart than in grey arsenic", "every interface is clean and at 0 K; the search lets the outer 3 to 4 Å of each crystal mix, which for a reactive metal can take up most or all of the contact, as that may be only 11 Å thick", "the search is short and can miss the lowest arrangement, and the barriers have no image lowering or band bending", "the k-mesh is shifted to leave out the zone's centre, so states at a band's very edge aren't sampled; a negative barrier means that the Fermi level lies in the band, and its size is rough", "VASP supplied the band edges' small steps from the k-mesh to the true extrema, and the spin–orbit shift", "the two mixed elements' chemical potentials differ as the energies of formation of GaAs and GaP do, or as nearly as the contact allows", "Ga₂AsP is an ordered crystal, which stands for the alloy with equal parts"], "caution": "Some of these results are doubtful; see the notes after them.", "electron_barrier_eV": 1.26, "hole_barrier_eV": 0.54, "hse06_band_gap_eV": 1.81, "interface_energy_J_per_m2": 0.88, "interface_energy_with_no_reservoir_J_per_m2": 1.32, "values_are": "means over the cells", "cells_without_a_result": 0, "barrier_standard_error_eV": 0.13, "barrier_standard_error_is": "from these cells' scatter", "chemical_potentials_against_the_elements_eV": {"Ga": -0.44, "As": -0.44, "P": -0.59, "Pt": -0.49, "Ge": -0.24}, "cells": [{"contact_face": "(100)", "contact_strains_percent": [4.7, -0.1], "area_angstrom2": 77.2, "formula": "As24Ga45Ge32P20Pt20", "electron_barrier_eV": 1.4, "hole_barrier_eV": 0.41, "interface_energy_J_per_m2": 0.88, "k_mesh": [4, 4, 1], "largest_force_eV_per_angstrom": 0.118, "relaxation_settled": true, "thickest_mixed_layer_angstrom": 0.0, "contact_atoms": 52, "contact_atoms_over_3.6_angstrom_from_the_semiconductors": 32, "structure_from_the_learned_potential": {"lattice_angstrom": [[-7.861, 3.931, 0.0], [-3.93, -7.861, 0.0], [-1.467, 3.305, 37.471]], "species": ["Pt", "Pt", "Pt", "Pt", "Ge", "Ge", "Ge", "Ge", "Ge", "Ge", "Ge", "Ge", "Pt", "Pt", "Pt", "Pt", "Ga", "Ga", "Ga", "Ga", "Ga", "As", "As", "As", "As", "As", "Ga", "Ga", "Ga", "Ga", "Ga", "P", "P", "P", "P", "P", "Ga", "Ga", "Ga", "Ga", "Ga", "As", "As", "As", "As", "As", "Ga", "Ga", "Ga", "Ga", "Ga", "P", "P", "P", "P", "P", "Ga", "Ga", "Ga", "Ga", "Ga", "As", "As", "As", "As", "As", "Ga", "Ga", "Ga", "Ga", "Ga", "P", "P", "P", "P", "P", "Ga", "Ga", "Ga", "Ga", "Ga", "As", "As", "As", "As", "As", "Ga", "Ga", "Ga", "Ga", "Ga", "P", "P", "P", "P", "P", "Ga", "Ga", "Ga", "Ga", "Ga", "As", "As", "As", "As", "Pt", "Pt", "Pt", "Pt", "Ge", "Ge", "Ge", "Ge", "Ge", "Ge", "Ge", "Ge", "Pt", "Pt", "Pt", "Pt", "Ge", "Ge", "Ge", "Ge", "Ge", "Ge", "Ge", "Ge", "Pt", "Pt", "Pt", "Pt", "Ge", "Ge", "Ge", "Ge", "Ge", "Ge", "Ge", "Ge"], "cartesian_positions_angstrom": [[-7.626, -5.416, -15.382], [-2.135, -3.633, -15.364], [-7.22, 1.208, -15.335], [-4.808, -4.579, -15.322], [-7.753, 3.497, -14.541], [-5.4, -2.132, -14.584], [-3.045, -1.352, -14.502], [-8.224, -3.181, -14.358], [-5.469, 1.938, -13.622], [-6.072, -5.957, -13.471], [-2.984, -5.052, -13.362], [-8.828, 1.046, -13.213], [-10.122, -3.555, -12.854], [-6.213, -3.631, -12.851], [-1.607, -0.363, -12.779], [-5.661, -0.325, -12.834], [-3.703, -0.085, -11.322], [-4.263, -3.99, -11.303], [-8.081, -3.896, -11.228], [-7.497, 0.05, -11.227], [-11.742, -3.917, -10.95], [-3.946, 1.927, -9.823], [-3.916, -2.028, -9.824], [-7.899, -1.919, -9.793], [-3.969, -5.821, -9.672], [-7.793, 1.91, -9.658], [-5.894, -1.974, -8.362], [-1.982, -2.006, -8.327], [-5.96, -5.883, -8.303], [-9.826, -1.909, -8.295], [-5.823, 1.937, -8.27], [-9.812, -3.916, -6.966], [-1.966, -3.919, -6.922], [-5.908, -3.916, -6.958], [-5.884, -0.033, -6.948], [-1.978, -0.016, -6.975], [-7.861, -3.931, -5.61], [-7.861, 0.0, -5.61], [-3.93, -3.931, -5.61], [-3.93, 0.0, -5.61], [0.0, 0.0, -5.61], [-7.861, -1.965, -4.171], [-7.861, 1.965, -4.171], [-3.93, -1.965, -4.171], [-3.93, 1.965, -4.171], [-3.93, -5.896, -4.171], [-9.826, -1.965, -2.731], [-1.965, -1.965, -2.731], [-5.896, -1.965, -2.731], [-5.896, 1.965, -2.731], [-5.896, -5.896, -2.731], [-9.826, -3.931, -1.39], [-1.965, -3.931, -1.39], [-5.896, -3.931, -1.39], [-5.896, 0.0, -1.39], [-1.965, 0.0, -1.39], [-7.861, -3.931, -0.048], [-7.861, 0.0, -0.048], [-3.93, -3.931, -0.048], [-3.93, 0.0, -0.048], [0.0, 0.0, -0.048], [-7.861, -1.965, 1.39], [-7.861, 1.965, 1.39], [-3.93, -1.965, 1.39], [-3.93, 1.965, 1.39], [-3.93, -5.896, 1.39], [-9.826, -1.965, 2.83], [-1.965, -1.965, 2.83], [-5.896, -1.965, 2.83], [-5.896, 1.965, 2.83], [-5.896, -5.896, 2.83], [-9.826, -3.931, 4.172], [-1.965, -3.931, 4.172], [-5.896, -3.931, 4.172], [-5.896, 0.0, 4.172], [-1.965, 0.0, 4.172], [-7.861, -3.931, 5.513], [-7.861, 0.0, 5.513], [-3.93, -3.931, 5.513], [-3.93, 0.0, 5.513], [0.0, 0.0, 5.513], [-7.877, -1.97, 6.95], [-7.881, 1.967, 6.959], [-3.893, -1.977, 6.917], [-3.931, 1.985, 6.956], [-3.929, -5.904, 6.962], [-5.858, -1.983, 8.313], [-5.911, 2.081, 8.382], [-5.897, -5.929, 8.409], [-1.983, -2.025, 8.433], [-9.832, -1.953, 8.433], [-5.905, 0.035, 9.55], [-5.829, -3.916, 9.705], [-1.988, -0.077, 9.747], [-9.872, -3.85, 9.843], [-2.05, -3.975, 9.853], [-7.807, -0.011, 10.94], [-4.036, 0.066, 10.966], [-7.794, -3.928, 11.031], [-4.056, -7.775, 11.286], [-4.045, -4.294, 11.314], [-7.442, 1.91, 12.368], [-7.446, -5.898, 12.405], [-7.395, -1.883, 12.433], [-4.911, -1.595, 12.718], [-4.985, -6.152, 12.915], [-4.042, -3.627, 13.764], [-5.49, 2.234, 13.877], [-1.304, -2.532, 14.025], [-1.822, -0.112, 14.424], [-8.258, -0.844, 14.612], [-3.266, -5.81, 14.647], [-5.118, -0.019, 14.69], [-7.395, 2.468, 15.464], [-5.82, -3.565, 15.514], [-8.213, -4.363, 15.527], [-2.992, -2.625, 15.758], [-9.34, -2.286, 16.42], [-6.469, -1.257, 16.413], [-4.373, -7.18, 16.504], [-3.443, -0.304, 16.489], [-7.118, 0.946, 17.418], [-2.256, -4.119, 17.558], [-5.13, -4.989, 17.488], [-4.122, 1.922, 17.448], [-7.606, -2.525, 18.278], [-10.55, -3.448, 18.351], [-1.732, -0.562, 18.277], [-4.717, -1.598, 18.271], [-8.854, 1.183, 19.215], [-3.93, -3.766, 19.413], [-6.882, -4.697, 19.297], [-5.893, 2.207, 19.252], [-8.002, -0.944, 20.21], [-3.208, -5.985, 20.486], [-2.372, 0.921, 20.218], [-5.211, -0.023, 20.182], [-5.689, -3.417, 21.102], [-8.619, -4.342, 21.059], [-7.707, 2.512, 21.004], [-2.639, -2.426, 21.138]]}, "structure_relaxed_in_r2scan": {"lattice_angstrom": [[-7.861, 3.931, 0.0], [-3.93, -7.861, 0.0], [-1.448, 3.277, 37.41]], "species": ["Pt", "Pt", "Pt", "Pt", "Ge", "Ge", "Ge", "Ge", "Ge", "Ge", "Ge", "Ge", "Pt", "Pt", "Pt", "Pt", "Ga", "Ga", "Ga", "Ga", "Ga", "As", "As", "As", "As", "As", "Ga", "Ga", "Ga", "Ga", "Ga", "P", "P", "P", "P", "P", "Ga", "Ga", "Ga", "Ga", "Ga", "As", "As", "As", "As", "As", "Ga", "Ga", "Ga", "Ga", "Ga", "P", "P", "P", "P", "P", "Ga", "Ga", "Ga", "Ga", "Ga", "As", "As", "As", "As", "As", "Ga", "Ga", "Ga", "Ga", "Ga", "P", "P", "P", "P", "P", "Ga", "Ga", "Ga", "Ga", "Ga", "As", "As", "As", "As", "As", "Ga", "Ga", "Ga", "Ga", "Ga", "P", "P", "P", "P", "P", "Ga", "Ga", "Ga", "Ga", "Ga", "As", "As", "As", "As", "Pt", "Pt", "Pt", "Pt", "Ge", "Ge", "Ge", "Ge", "Ge", "Ge", "Ge", "Ge", "Pt", "Pt", "Pt", "Pt", "Ge", "Ge", "Ge", "Ge", "Ge", "Ge", "Ge", "Ge", "Pt", "Pt", "Pt", "Pt", "Ge", "Ge", "Ge", "Ge", "Ge", "Ge", "Ge", "Ge"], "cartesian_positions_angstrom": [[-7.679, -5.454, -15.405], [-2.14, -3.579, -15.394], [-7.173, 1.235, -15.239], [-4.824, -4.555, -15.331], [-7.743, 3.526, -14.441], [-5.401, -2.093, -14.465], [-3.036, -1.324, -14.612], [-8.168, -3.204, -14.316], [-5.415, 2.076, -13.512], [-6.135, -5.959, -13.477], [-3.05, -4.992, -13.43], [-8.86, 1.084, -13.222], [-10.099, -3.417, -12.808], [-6.143, -3.662, -12.787], [-1.701, -0.366, -12.797], [-5.711, -0.202, -12.84], [-3.761, -0.058, -11.303], [-4.25, -4.0, -11.227], [-7.984, -3.95, -11.187], [-7.537, 0.041, -11.231], [-11.848, -3.94, -10.981], [-3.946, 1.906, -9.772], [-3.906, -2.015, -9.805], [-7.919, -1.931, -9.798], [-3.95, -5.857, -9.657], [-7.801, 1.911, -9.659], [-5.896, -1.977, -8.358], [-1.976, -1.999, -8.304], [-5.946, -5.894, -8.278], [-9.825, -1.925, -8.271], [-5.841, 1.941, -8.254], [-9.813, -3.922, -6.956], [-1.965, -3.922, -6.924], [-5.905, -3.919, -6.958], [-5.891, -0.034, -6.95], [-1.974, -0.017, -6.962], [-7.861, -3.931, -5.61], [-7.861, 0.0, -5.61], [-3.93, -3.931, -5.61], [-3.93, 0.0, -5.61], [0.0, 0.0, -5.61], [-7.861, -1.965, -4.171], [-7.861, 1.965, -4.171], [-3.93, -1.965, -4.171], [-3.93, 1.965, -4.171], [-3.93, -5.896, -4.171], [-9.826, -1.965, -2.731], [-1.965, -1.965, -2.731], [-5.896, -1.965, -2.731], [-5.896, 1.965, -2.731], [-5.896, -5.896, -2.731], [-9.826, -3.931, -1.39], [-1.965, -3.931, -1.39], [-5.896, -3.931, -1.39], [-5.896, 0.0, -1.39], [-1.965, 0.0, -1.39], [-7.861, -3.931, -0.048], [-7.861, 0.0, -0.048], [-3.93, -3.931, -0.048], [-3.93, 0.0, -0.048], [0.0, 0.0, -0.048], [-7.861, -1.965, 1.39], [-7.861, 1.965, 1.39], [-3.93, -1.965, 1.39], [-3.93, 1.965, 1.39], [-3.93, -5.896, 1.39], [-9.826, -1.965, 2.83], [-1.965, -1.965, 2.83], [-5.896, -1.965, 2.83], [-5.896, 1.965, 2.83], [-5.896, -5.896, 2.83], [-9.826, -3.931, 4.172], [-1.965, -3.931, 4.172], [-5.896, -3.931, 4.172], [-5.896, 0.0, 4.172], [-1.965, 0.0, 4.172], [-7.861, -3.931, 5.513], [-7.861, 0.0, 5.513], [-3.93, -3.931, 5.513], [-3.93, 0.0, 5.513], [0.0, 0.0, 5.513], [-7.884, -1.961, 6.96], [-7.888, 1.968, 6.959], [-3.895, -1.968, 6.929], [-3.934, 1.981, 6.958], [-3.927, -5.903, 6.959], [-5.866, -1.953, 8.317], [-5.918, 2.087, 8.378], [-5.897, -5.944, 8.401], [-1.981, -2.016, 8.438], [-9.842, -1.931, 8.436], [-5.898, 0.067, 9.577], [-5.833, -3.914, 9.664], [-1.973, -0.074, 9.761], [-9.875, -3.841, 9.828], [-2.067, -3.953, 9.87], [-7.823, -0.034, 10.947], [-4.014, 0.079, 10.982], [-7.791, -3.947, 10.971], [-4.024, -7.724, 11.284], [-4.095, -4.224, 11.295], [-7.369, 1.935, 12.353], [-7.423, -5.866, 12.383], [-7.323, -1.924, 12.386], [-4.891, -1.568, 12.727], [-4.936, -6.09, 12.9], [-4.008, -3.609, 13.795], [-5.461, 2.149, 13.895], [-1.315, -2.594, 13.876], [-1.729, -0.15, 14.3], [-8.33, -0.939, 14.493], [-3.201, -5.808, 14.576], [-5.093, -0.098, 14.832], [-7.419, 2.406, 15.395], [-5.839, -3.596, 15.474], [-8.189, -4.507, 15.594], [-2.925, -2.554, 15.725], [-9.378, -2.391, 16.438], [-6.663, -1.351, 16.335], [-4.305, -7.181, 16.405], [-3.199, -0.171, 16.442], [-7.252, 0.845, 17.316], [-2.214, -4.12, 17.474], [-5.082, -5.007, 17.405], [-4.121, 1.914, 17.647], [-7.61, -2.558, 18.283], [-10.605, -3.503, 18.343], [-1.618, -0.522, 18.308], [-4.705, -1.514, 18.035], [-8.907, 1.143, 19.217], [-3.842, -3.737, 19.339], [-6.644, -4.658, 19.3], [-6.13, 2.072, 19.177], [-7.996, -0.988, 20.187], [-3.203, -6.0, 20.433], [-2.296, 0.934, 20.242], [-5.218, -0.088, 20.106], [-5.566, -3.399, 21.121], [-8.634, -4.406, 20.811], [-7.757, 2.463, 21.05], [-2.633, -2.439, 21.167]]}}, {"contact_face": "(110)", "contact_strains_percent": [3.7, -1.3], "area_angstrom2": 77.2, "formula": "As25Ga55Ge38P25Pt27", "electron_barrier_eV": 1.13, "hole_barrier_eV": 0.68, "interface_energy_J_per_m2": 0.89, "rough_electron_barriers_at_the_semiconductors_upper_and_lower_faces_from_the_field_in_its_middle_eV": [1.21, 1.06], "k_mesh": [4, 4, 1], "largest_force_eV_per_angstrom": 0.09, "relaxation_settled": true, "thickest_mixed_layer_angstrom": 2.0, "contact_atoms": 65, "contact_atoms_over_3.6_angstrom_from_the_semiconductors": 33, "structure_from_the_learned_potential": {"lattice_angstrom": [[-7.861, 3.931, 0.0], [-3.93, -7.861, 0.0], [0.669, -1.17, 44.243]], "species": ["Ge", "Ge", "Ge", "Ge", "Ge", "Ge", "Ge", "Ge", "Ge", "Pt", "Pt", "Pt", "Pt", "Pt", "Pt", "Ga", "Ge", "Ge", "Pt", "Ga", "Ga", "Ga", "Ga", "Pt", "P", "P", "P", "P", "P", "Ga", "Ga", "Ga", "Ga", "Ga", "As", "As", "As", "As", "As", "Ga", "Ga", "Ga", "Ga", "Ga", "P", "P", "P", "P", "P", "Ga", "Ga", "Ga", "Ga", "Ga", "As", "As", "As", "As", "As", "Ga", "Ga", "Ga", "Ga", "Ga", "P", "P", "P", "P", "P", "Ga", "Ga", "Ga", "Ga", "Ga", "As", "As", "As", "As", "As", "Ga", "Ga", "Ga", "Ga", "Ga", "P", "P", "P", "P", "P", "Ga", "Ga", "Ga", "Ga", "Ga", "As", "As", "As", "As", "As", "Ga", "Ga", "Ga", "Ga", "Ga", "P", "P", "P", "P", "P", "Ga", "Ga", "Ga", "Ga", "Ga", "As", "As", "As", "As", "As", "Ga", "Ga", "Ga", "Pt", "Ga", "Ga", "Pt", "Pt", "Pt", "Pt", "Pt", "Pt", "Ge", "Ge", "Ge", "Ge", "Ge", "Ge", "Ge", "Ge", "Ge", "Ge", "Ge", "Ge", "Pt", "Pt", "Pt", "Pt", "Pt", "Pt", "Ge", "Ge", "Ge", "Ge", "Ge", "Ge", "Ge", "Ge", "Ge", "Ge", "Ge", "Ge", "Pt", "Pt", "Pt", "Pt", "Pt", "Pt", "Ge", "Ge", "Ge"], "cartesian_positions_angstrom": [[-11.581, -3.668, -18.433], [-10.24, -1.034, -18.407], [-8.949, 1.542, -18.388], [-5.953, -6.476, -18.108], [-3.362, -1.329, -18.058], [-4.597, -3.797, -18.054], [-5.572, 1.468, -16.994], [-8.074, -3.674, -16.892], [-6.761, -1.134, -16.82], [-3.356, 0.387, -16.31], [-10.604, -4.15, -16.274], [-5.852, -4.875, -16.217], [-9.237, -1.5, -16.166], [-7.95, 1.079, -16.12], [-4.621, -2.231, -16.025], [-1.307, -0.711, -15.441], [-3.781, -5.978, -15.393], [-2.422, -3.276, -15.118], [-8.362, -5.307, -14.891], [-6.622, 1.594, -14.056], [-5.542, -2.003, -13.826], [-6.205, -5.714, -13.766], [-9.319, -1.888, -13.731], [-11.419, -3.872, -13.473], [-9.118, -4.085, -13.08], [-2.045, -0.015, -12.866], [-1.964, -3.829, -12.634], [-5.931, -0.068, -12.523], [-5.768, -3.866, -12.399], [-3.892, -0.006, -11.242], [-7.898, 0.017, -11.216], [-3.804, -3.948, -11.167], [-0.249, -0.003, -11.127], [-7.766, -3.942, -11.136], [-3.891, -1.958, -9.758], [-7.913, -1.952, -9.757], [-3.908, 1.938, -9.748], [-7.878, 1.959, -9.744], [-3.923, -5.905, -9.728], [-5.899, -1.953, -8.347], [-5.893, 1.96, -8.318], [-5.888, -5.884, -8.286], [-1.964, -1.962, -8.277], [-9.834, -1.994, -8.278], [-9.823, -3.953, -6.951], [-1.97, -3.941, -6.955], [-5.897, -3.91, -6.968], [-5.899, -0.003, -6.972], [-1.96, 0.005, -6.95], [-7.861, -3.931, -5.61], [-7.861, 0.0, -5.61], [-3.93, -3.931, -5.61], [-3.93, 0.0, -5.61], [0.0, 0.0, -5.61], [-7.861, -1.965, -4.171], [-7.861, 1.965, -4.171], [-3.93, -1.965, -4.171], [-3.93, 1.965, -4.171], [-3.93, -5.896, -4.171], [-9.826, -1.965, -2.731], [-1.965, -1.965, -2.731], [-5.896, -1.965, -2.731], [-5.896, 1.965, -2.731], [-5.896, -5.896, -2.731], [-9.826, -3.931, -1.39], [-1.965, -3.931, -1.39], [-5.896, -3.931, -1.39], [-5.896, 0.0, -1.39], [-1.965, 0.0, -1.39], [-7.861, -3.931, -0.048], [-7.861, 0.0, -0.048], [-3.93, -3.931, -0.048], [-3.93, 0.0, -0.048], [0.0, 0.0, -0.048], [-7.861, -1.965, 1.39], [-7.861, 1.965, 1.39], [-3.93, -1.965, 1.39], [-3.93, 1.965, 1.39], [-3.93, -5.896, 1.39], [-9.826, -1.965, 2.83], [-1.965, -1.965, 2.83], [-5.896, -1.965, 2.83], [-5.896, 1.965, 2.83], [-5.896, -5.896, 2.83], [-9.826, -3.931, 4.172], [-1.965, -3.931, 4.172], [-5.896, -3.931, 4.172], [-5.896, 0.0, 4.172], [-1.965, 0.0, 4.172], [-7.861, -3.931, 5.513], [-7.861, 0.0, 5.513], [-3.93, -3.931, 5.513], [-3.93, 0.0, 5.513], [0.0, 0.0, 5.513], [-7.865, -1.967, 6.954], [-7.879, 1.972, 6.945], [-3.95, -1.962, 6.954], [-3.921, 1.965, 6.943], [-3.91, -5.906, 6.955], [-5.9, 1.987, 8.354], [-5.876, -5.913, 8.379], [-1.988, -1.942, 8.388], [-5.914, -1.956, 8.403], [-9.811, -2.004, 8.418], [-9.816, 0.003, 9.709], [-5.885, -3.946, 9.712], [-5.902, 0.053, 9.719], [-2.008, 0.009, 9.759], [-9.816, -3.986, 9.775], [-3.914, -3.883, 11.04], [-7.859, 0.096, 11.052], [-0.027, -0.012, 11.096], [-7.808, -4.062, 11.117], [-3.994, 0.138, 11.134], [-7.774, -1.955, 12.346], [-4.012, -5.863, 12.443], [-3.89, -1.878, 12.487], [-8.047, 1.963, 12.656], [-7.717, -5.938, 12.806], [-9.767, -2.142, 13.599], [-5.89, -2.547, 13.698], [-5.924, 2.579, 13.754], [-2.121, -1.642, 14.111], [-4.674, -6.481, 14.808], [-3.186, -3.654, 15.127], [-3.145, 1.166, 15.428], [-7.639, 1.695, 15.492], [-10.261, -3.569, 15.551], [-5.629, -4.101, 15.598], [-4.411, -1.384, 15.607], [-8.944, -0.898, 15.682], [-8.026, -4.515, 16.306], [-5.522, 0.713, 16.315], [-6.764, -1.897, 16.418], [-7.725, 3.342, 17.412], [-8.925, 0.822, 17.458], [-10.287, -1.952, 17.483], [-2.145, 0.567, 17.635], [-3.354, -2.035, 17.76], [-4.654, -4.725, 17.785], [-6.836, -1.949, 18.929], [-8.18, -4.578, 18.837], [-5.562, 0.709, 18.837], [-9.25, -2.391, 19.711], [-6.69, 2.875, 19.688], [-7.962, 0.255, 19.709], [-4.67, -3.045, 19.72], [-6.012, -5.67, 19.689], [-3.398, -0.389, 19.683], [-2.505, -4.134, 20.555], [-3.835, -6.742, 20.542], [-1.234, -1.484, 20.545], [-5.984, -4.043, 21.671], [-3.397, 1.229, 21.662], [-4.674, -1.4, 21.67], [-8.235, -2.904, 21.953], [-5.654, 2.365, 21.932], [-6.935, -0.276, 21.941], [-2.558, -4.099, 23.071], [-3.878, -6.706, 23.06], [-1.268, -1.475, 23.06], [-4.975, -4.524, 23.931], [-2.368, 0.721, 23.91], [-3.672, -1.915, 23.929], [-8.233, -1.256, 23.904], [-9.562, -3.867, 23.906], [-6.955, 1.364, 23.894], [-6.078, -2.353, 24.837], [-7.396, -4.959, 24.791], [-4.782, 0.283, 24.724]]}, "structure_relaxed_in_r2scan": {"lattice_angstrom": [[-7.861, 3.931, 0.0], [-3.93, -7.861, 0.0], [0.557, -1.14, 44.218]], "species": ["Ge", "Ge", "Ge", "Ge", "Ge", "Ge", "Ge", "Ge", "Ge", "Pt", "Pt", "Pt", "Pt", "Pt", "Pt", "Ga", "Ge", "Ge", "Pt", "Ga", "Ga", "Ga", "Ga", "Pt", "P", "P", "P", "P", "P", "Ga", "Ga", "Ga", "Ga", "Ga", "As", "As", "As", "As", "As", "Ga", "Ga", "Ga", "Ga", "Ga", "P", "P", "P", "P", "P", "Ga", "Ga", "Ga", "Ga", "Ga", "As", "As", "As", "As", "As", "Ga", "Ga", "Ga", "Ga", "Ga", "P", "P", "P", "P", "P", "Ga", "Ga", "Ga", "Ga", "Ga", "As", "As", "As", "As", "As", "Ga", "Ga", "Ga", "Ga", "Ga", "P", "P", "P", "P", "P", "Ga", "Ga", "Ga", "Ga", "Ga", "As", "As", "As", "As", "As", "Ga", "Ga", "Ga", "Ga", "Ga", "P", "P", "P", "P", "P", "Ga", "Ga", "Ga", "Ga", "Ga", "As", "As", "As", "As", "As", "Ga", "Ga", "Ga", "Pt", "Ga", "Ga", "Pt", "Pt", "Pt", "Pt", "Pt", "Pt", "Ge", "Ge", "Ge", "Ge", "Ge", "Ge", "Ge", "Ge", "Ge", "Ge", "Ge", "Ge", "Pt", "Pt", "Pt", "Pt", "Pt", "Pt", "Ge", "Ge", "Ge", "Ge", "Ge", "Ge", "Ge", "Ge", "Ge", "Ge", "Ge", "Ge", "Pt", "Pt", "Pt", "Pt", "Pt", "Pt", "Ge", "Ge", "Ge"], "cartesian_positions_angstrom": [[-11.547, -3.688, -18.453], [-10.198, -1.036, -18.416], [-8.905, 1.567, -18.413], [-5.908, -6.487, -18.072], [-3.354, -1.344, -18.031], [-4.545, -3.782, -18.035], [-5.565, 1.462, -16.992], [-8.066, -3.659, -16.889], [-6.763, -1.119, -16.809], [-3.325, 0.404, -16.283], [-10.573, -4.157, -16.264], [-5.841, -4.865, -16.224], [-9.226, -1.482, -16.143], [-7.935, 1.082, -16.117], [-4.629, -2.214, -16.012], [-1.276, -0.705, -15.474], [-3.789, -5.962, -15.413], [-2.431, -3.241, -15.122], [-8.336, -5.271, -14.905], [-6.557, 1.603, -14.059], [-5.555, -2.001, -13.819], [-6.178, -5.683, -13.766], [-9.371, -1.925, -13.72], [-11.451, -3.91, -13.465], [-9.135, -4.099, -13.054], [-2.073, 0.025, -12.854], [-1.981, -3.851, -12.632], [-5.946, -0.062, -12.511], [-5.787, -3.852, -12.37], [-3.901, -0.02, -11.244], [-7.912, 0.015, -11.213], [-3.812, -3.952, -11.155], [-0.277, -0.002, -11.12], [-7.772, -3.948, -11.118], [-3.9, -1.96, -9.749], [-7.92, -1.951, -9.746], [-3.912, 1.925, -9.744], [-7.885, 1.959, -9.738], [-3.924, -5.909, -9.719], [-5.904, -1.956, -8.34], [-5.895, 1.958, -8.314], [-5.897, -5.893, -8.283], [-1.971, -1.965, -8.273], [-9.835, -1.992, -8.267], [-9.824, -3.953, -6.947], [-1.972, -3.94, -6.947], [-5.9, -3.916, -6.965], [-5.9, -0.005, -6.967], [-1.96, 0.003, -6.942], [-7.861, -3.931, -5.61], [-7.861, 0.0, -5.61], [-3.93, -3.931, -5.61], [-3.93, 0.0, -5.61], [0.0, 0.0, -5.61], [-7.861, -1.965, -4.171], [-7.861, 1.965, -4.171], [-3.93, -1.965, -4.171], [-3.93, 1.965, -4.171], [-3.93, -5.896, -4.171], [-9.826, -1.965, -2.731], [-1.965, -1.965, -2.731], [-5.896, -1.965, -2.731], [-5.896, 1.965, -2.731], [-5.896, -5.896, -2.731], [-9.826, -3.931, -1.39], [-1.965, -3.931, -1.39], [-5.896, -3.931, -1.39], [-5.896, 0.0, -1.39], [-1.965, 0.0, -1.39], [-7.861, -3.931, -0.048], [-7.861, 0.0, -0.048], [-3.93, -3.931, -0.048], [-3.93, 0.0, -0.048], [0.0, 0.0, -0.048], [-7.861, -1.965, 1.39], [-7.861, 1.965, 1.39], [-3.93, -1.965, 1.39], [-3.93, 1.965, 1.39], [-3.93, -5.896, 1.39], [-9.826, -1.965, 2.83], [-1.965, -1.965, 2.83], [-5.896, -1.965, 2.83], [-5.896, 1.965, 2.83], [-5.896, -5.896, 2.83], [-9.826, -3.931, 4.172], [-1.965, -3.931, 4.172], [-5.896, -3.931, 4.172], [-5.896, 0.0, 4.172], [-1.965, 0.0, 4.172], [-7.861, -3.931, 5.513], [-7.861, 0.0, 5.513], [-3.93, -3.931, 5.513], [-3.93, 0.0, 5.513], [0.0, 0.0, 5.513], [-7.862, -1.966, 6.955], [-7.871, 1.97, 6.947], [-3.944, -1.963, 6.954], [-3.906, 1.964, 6.946], [-3.903, -5.904, 6.958], [-5.886, 1.973, 8.355], [-5.862, -5.916, 8.392], [-1.981, -1.948, 8.392], [-5.908, -1.953, 8.404], [-9.805, -1.998, 8.426], [-9.806, 0.008, 9.719], [-5.874, -3.939, 9.712], [-5.888, 0.044, 9.72], [-1.98, -0.001, 9.765], [-9.797, -3.994, 9.766], [-3.908, -3.883, 11.047], [-7.843, 0.1, 11.055], [0.008, -0.04, 11.101], [-7.796, -4.058, 11.104], [-3.972, 0.134, 11.123], [-7.752, -1.95, 12.341], [-3.954, -5.882, 12.424], [-3.885, -1.868, 12.477], [-8.019, 1.933, 12.681], [-7.693, -5.934, 12.781], [-9.735, -2.198, 13.599], [-5.875, -2.565, 13.697], [-5.843, 2.57, 13.807], [-2.112, -1.74, 14.107], [-4.678, -6.462, 14.778], [-3.184, -3.73, 15.091], [-3.151, 1.152, 15.43], [-7.622, 1.671, 15.442], [-10.258, -3.577, 15.552], [-5.631, -4.109, 15.596], [-4.346, -1.411, 15.603], [-8.923, -0.93, 15.689], [-7.995, -4.516, 16.323], [-5.505, 0.658, 16.312], [-6.725, -1.939, 16.428], [-7.722, 3.342, 17.385], [-8.943, 0.828, 17.422], [-10.286, -1.958, 17.487], [-2.148, 0.574, 17.654], [-3.347, -2.039, 17.789], [-4.658, -4.702, 17.8], [-6.851, -1.92, 18.932], [-8.203, -4.563, 18.859], [-5.585, 0.725, 18.832], [-9.251, -2.393, 19.717], [-6.702, 2.878, 19.688], [-7.982, 0.268, 19.705], [-4.676, -3.043, 19.715], [-6.022, -5.661, 19.701], [-3.403, -0.365, 19.67], [-2.496, -4.132, 20.549], [-3.821, -6.741, 20.548], [-1.227, -1.475, 20.532], [-6.006, -4.014, 21.657], [-3.412, 1.247, 21.641], [-4.701, -1.378, 21.637], [-8.25, -2.888, 21.963], [-5.69, 2.388, 21.946], [-6.968, -0.264, 21.939], [-2.614, -4.071, 23.056], [-3.926, -6.676, 23.06], [-1.334, -1.444, 23.039], [-5.015, -4.495, 23.917], [-2.403, 0.745, 23.898], [-3.719, -1.888, 23.907], [-8.282, -1.237, 23.888], [-9.6, -3.843, 23.905], [-7.007, 1.382, 23.862], [-6.112, -2.321, 24.817], [-7.43, -4.936, 24.784], [-4.82, 0.308, 24.706]]}}], "notes_on_the_results": {"notes": ["in 1 of its 2 cells the two crystals have mixed, so the interface isn't abrupt: the barrier there is that of the mixed layer found, and not of the contact's own crystal and face, and the interface energy includes the heat of that reaction, as far as this thin cell and short search let it go", "the search could add or remove atoms at the chemical potentials given, as if from a reservoir, and the interface energy includes what that gained; had the two crystals been their only source, with pure elements left over or the alloy's proportions shifted, the same cells would give 1.32 J/m², or less if those elements reacted in turn", "along (001) this ordered alloy is a stack of pure planes, and the search tried only three of each face's four endings, so which parent compound's layer meets the contact, and a surplus of up to a plane, may come from that limit or from only a slight preference"]}, "run_times": ["structure search with the learned potential PET-MAD, 4 runs (102 to 170 atoms): 483 to 775 s each on 16 vCPUs (AMD EPYC, Intel Xeon).", "r²SCAN relaxation in our DFT code, 2 runs (141 to 170 atoms): 202 to 420 s each on 16 vCPUs (AMD EPYC).", "r²SCAN single point in our DFT code (141 atoms): 1,991 s on 16 vCPUs (AMD EPYC).", "r²SCAN single point in our DFT code (170 atoms): 262 s on 60 vCPUs (AMD EPYC)."]}